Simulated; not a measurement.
{"formula": "Zn4TeSe3", "space_group": "R3m", "property": "piezoelectric response", "method": {"name": "r²SCAN+rVV10, from the Berry phases and stresses of strained cells, the Born charges and the vibrations at Γ, at 0 K, with the response to a field in r²SCAN", "program": "dft", "known_error": "In our tests of r²SCAN on three crystals like wurtzite, d₃₃ was 2 to 20% from the measured one, and a soft crystal's coefficients, or those whose electrons' and atoms' parts largely cancel, can be much further off."}, "notes": ["The coefficients are the independent ones of one domain, in Voigt's notation, with x along a and y in the plane of a and b. e is for a held strain, and d for a free crystal.", "The values leave out spin–orbit coupling.", "The remaining notes are on the crystal's structure and ground state.", "Without spin–orbit coupling, a narrow gap in r²SCAN+rVV10 of a compound of Sb, Te, Hg or Tl can be too wide as well as too narrow.", "With spin–orbit coupling a gap in r²SCAN+rVV10 is usually too narrow, so it needn't be nearer the real one than the gap without."], "caution": "Some of these results are doubtful; see the notes after them.", "values": {"largest_longitudinal_e_C_per_m2": 0.05, "largest_longitudinal_d_pC_per_N": 0.3, "largest_shear_d_pC_per_N": 0.3, "size_of_hydrostatic_d_pC_per_N": 0.5, "largest_longitudinal_g_mV_m_per_N": 4.1, "largest_thickness_coupling_k2_percent": 0.0, "largest_shear_thickness_coupling_k2_percent": 0.0, "largest_clamped_film_e31f_C_per_m2": 0.01, "largest_harvesting_figure_GPa": 0.0, "e_C_per_m2": {"e15": 0.0, "e22": -0.01, "e31": 0.03, "e33": 0.05}, "d_pC_per_N": {"d15": 0.0, "d22": -0.1, "d31": 0.1, "d33": 0.3}, "elastic_constants_GPa": {"C11": 108, "C12": 43.4, "C13": 37.2, "C33": 116, "C44": 24.5, "C14": 10.1}}, "structure": {"cell": {"a": 4.069, "c": 39.845}, "sites": [["Zn", "3a", 0, 0, 0], ["Zn", "3a", 0, 0, 0.2418], ["Zn", "3a", 0, 0, 0.4942], ["Zn", "3a", 0, 0, 0.7469], ["Te", "3a", 0, 0, 0.3076], ["Se", "3a", 0, 0, 0.061], ["Se", "3a", 0, 0, 0.5556], ["Se", "3a", 0, 0, 0.8083]], "relaxed_in": "r²SCAN+rVV10", "starting_structure": "a calculated one from the Alexandria database"}, "ground_state": {"method": "r²SCAN+rVV10", "program": "dft", "energy_above_hull_meV_per_atom": 23, "magnetic_order": "none"}, "notes_on_the_results": {"notes": ["The longitudinal e is largest in size along c, at +0.05 C/m². Of that, −0.78 comes from the electrons with the atoms held, and +0.83 from the atoms' shifts, to which the vibration at 212 cm⁻¹ (54% Zn and 45% Se, by kinetic energy) gives +0.48.", "A plate's most nearly longitudinal thickness vibration has a coupling k² of under 0.1%, however the plate is cut. A shear thickness vibration's k² is under 0.1% in any cut.", "In a film that its substrate holds in the plane, the transverse coefficient e₃₁,f, which is the charge on its faces for a stretch in the plane, is up to 0.01 C/m² in size, with the film's normal along (x, y, z) = (0.35, 0.76, 0.54). The harvesting figure e₃₁,f²/ε is under 0.1 GPa.", "In size, the largest longitudinal d is 0.3 pC/N, along c. The largest voltage coefficient g of a plate with electrodes on its faces, which is d over the free crystal's permittivity, both along its normal, is 4.1 mV m/N, along c. The largest shear coefficient of any cut is 0.3 pC/N in size, with the field along (x, y, z) = (0.00, 0.64, 0.77), and the shear in a plane that contains the field. The hydrostatic coefficient, which is the polarisation that an equal pressure on all sides gives, is 0.5 pC/N in size. For a field along the polar axis, in whichever sense gives the larger result, the least of the three principal strain coefficients is 0.1 pC/N. That is no further from zero than its error of 0.8 pC/N, so its sign isn't settled.", "No total e here reaches 0.1 C/m², and two programs' values can differ by 0.02 C/m², so e and the figures that follow from it are rough."]}, "run_times": {"this_property": ["r²SCAN+rVV10 finite-difference Γ-point phonons with their ground state (8 atoms, 128 k-points): 3.1 min on 16 vCPUs (AMD EPYC).", "r²SCAN DFPT permittivity and Born charges with their ground state (8 atoms, 128 k-points, 400-point k-mesh for the field's response in a reduced basis): 4.9 min on 16 vCPUs (AMD EPYC).", "r²SCAN+rVV10 single point with Berry-phase polarisation (8 atoms, 8×8×8 k-mesh): 2.6 min on 4 vCPUs (AMD EPYC).", "r²SCAN+rVV10 single point with Berry-phase polarisation, 4 runs (8 atoms, 8×8×8 k-mesh): 29 s to 1.8 min each on 16 vCPUs, summing to 4.1 min.", "Together these used 3.4 vCPU-hours."]}}